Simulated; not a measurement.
{"formula": "Sr3Tl5", "space_group": "Cmcm", "property": "surface energy and work function", "of": {"face": "(1 1 1)", "termination": "Sr, with Sr at 0.40 Å and 2 Tl at 0.60 Å beneath it as cut"}, "method": {"name": "r²SCAN on a slab", "program": "dft", "known_error": "In our r²SCAN tests, work functions were 0.2 eV too low on average and up to 0.7 (37 faces of 16 crystals), and five elements' mean surface energies within 21% of measurement; compounds' are untested."}, "notes": ["The surface stress is rough: in our test on one face of a metal, it went from 0.8 to 1.9 N/m with the mesh and the thickness.", "The cut breaks 17.8 Sr–Tl (3.37 to 3.65 Å) and 3.3 Tl–Tl (3.55 to 3.73 Å) bonds per nm², for the two new faces together.", "The slab is bare and stoichiometric. A learned potential (PET-OMat) chose its cut and starting positions, from which r²SCAN relaxed it. A reconstruction may have been missed, and no other thickness was tried.", "The values leave out spin–orbit coupling."], "values": {"surface_energy_J_per_m2": 0.49, "work_function_eV": 2.95, "tensile_surface_stress_averaged_over_directions_N_per_m": 0.8, "outer_atoms_move_out_from_slab_middle_A": {"Sr": 0.05}}, "structure": {"cell": {"a": 10.666, "b": 8.729, "c": 11.117}, "sites": [["Sr", "4c", 0, 0.1108, 0.25], ["Sr", "8e", 0.2917, 0, 0], ["Tl", "4c", 0, 0.497, 0.25], ["Tl", "8f", 0, 0.1949, 0.5456], ["Tl", "8g", 0.2029, 0.7718, 0.25]], "relaxed_in": "r²SCAN", "starting_structure": "a calculated one from the Materials Project", "slab": {"atoms": 32, "thickness_A": 11.5, "surface_cell": {"a": 6.89, "b": 13.08, "gamma": 84.0}}}, "ground_state": {"method": "r²SCAN", "program": "dft", "energy_above_hull_meV_per_atom": 22, "magnetic_order": "none"}, "run_times": {"this_property": ["The learned potential PET-OMat, first guess at the structure, which DFT may not use (16 atoms): 9 s on 4 vCPUs (Intel Xeon).", "The learned potential PET-OMat, screening and relaxations of candidate slabs, 3 runs (at most 112 atoms): from 45 s (1 face) to 6.9 min (13 faces) on 16 vCPUs (AMD EPYC), summing to 9.2 min.", "r²SCAN relaxation in a fixed cell, 5 runs (cell with vacuum): from 28 s (16 atoms, 36 k-points, 5 steps) to 4.0 min (32 atoms, 18 k-points, 12 steps) on 16 vCPUs (AMD EPYC), summing to 9.2 min.", "r²SCAN single point, 9 runs: from 22 s (16 atoms, 64 k-points, cell with vacuum) to 93 s (32 atoms, 32 k-points, cell with vacuum) on 16 vCPUs (AMD EPYC), summing to 7.5 min.", "Together these used 6.9 vCPU-hours.", "These runs were for 5 cuts of its faces together."]}}